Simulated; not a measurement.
{"formula": "VNi12As3", "space_group": "P4/mmm", "property": "magnetic ground state among collinear orders", "method": {"name": "r²SCAN", "program": "dft", "known_error": "On metals of V to Ni other than oxides and halides in our tests, it told rightly whether a magnet has a net moment or is an antiferromagnet in 82 of 96, made strong magnets' net moments 14% too large on average, and gave moments to 13 of 22 that have no magnetic order. Its competing phases and elements may have used any of our builds. Put on one zero, their energies agreed within 0.13 meV per atom in nine of ten, but about one magnetic run in fifty ended in another state."}, "notes": ["The moments are spins alone, and a site's is that within a sphere whose radius is about 0.4 of its atom's shortest bond.", "A label such as Ni2 counts that element's sites, in the structure's order.", "Moments that are too large can reverse the polarisation's sign, as they do in iron.", "In our tests r²SCAN made most magnetic metals' net moments too large, a few by over half. A weak moment can be several times too large, and even a large one may not be real."], "caution": "Some of these results are doubtful; see the notes after them.", "structure": {"cell": {"a": 3.54, "c": 14.28}, "sites": [["V", "1a", 0, 0, 0], ["Ni", "1c", 0.5, 0.5, 0], ["Ni", "1d", 0.5, 0.5, 0.5], ["Ni", "2h", 0.5, 0.5, 0.2481], ["Ni", "4i", 0, 0.5, 0.12], ["Ni", "4i", 0, 0.5, 0.3739], ["As", "1b", 0, 0, 0.5], ["As", "2g", 0, 0, 0.2493]], "relaxed_in": "r²SCAN", "starting_structure": "a calculated one from the Alexandria database"}, "values": {"magnetic_order": "ferromagnetic", "kind_of_order_is_decided_in_this_method": false, "net_moment_μB_per_formula_unit": 3.35, "magnetisation_T": 0.22, "site_moments_μB": {"V": 0.25, "Ni2": 0.42, "Ni3": 0.34, "Ni5": 0.46, "As1": 0.06, "As2": 0.05}, "spin_polarisation_at_fermi_level_percent": -8, "list_of_orders": [{"order": "parallel spins", "energy_meV_per_magnetic_atom": 0}, {"order": "spins opposed in 1/5 of the Ni3–Ni3 pairs at 7.08 Å (no moment on V)", "energy_meV_per_magnetic_atom": 1.1}, {"order": "no moments", "energy_meV_per_magnetic_atom": 9.2}]}, "ground_state": {"method": "r²SCAN", "program": "dft", "energy_above_hull_meV_per_atom": 63}, "notes_on_the_results": {"notes": ["By their coarse meshes of k-points, the list's energies can be several meV off.", "The polarisation is averaged over about 0.1 eV, and is negative since it favours the minority spin.", "The magnetic order is undecided, since the lowest states are too close to rank with confidence. One of them has opposed spins and no net moment, and the values are for another. DFT often gives a metal weak moments that the real one lacks, so this one's may not be real.", "This is the lowest state found from 20 collinear starts. The list's distances and energies, per magnetic atom, are from rougher runs with fewer k-points, on the structure relaxed from parallel spins. With the full k-points, and relaxed only where that promised a gain, the best other state lies 0.5 meV per magnetic atom higher. The atoms that count as magnetic here are all of the V and 7/12 of the Ni."]}}